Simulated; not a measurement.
{"formula": "AgGaS2", "space_group": "I-42d", "property": "core-level binding energy in X-ray photoemission", "of": {"line": "S 2p3/2"}, "method": {"name": "HSE06 without the valence electrons' spin–orbit coupling, with a core electron taken out of one atom in a supercell of 64 atoms, and the valence electrons relaxed (ΔSCF)", "program": "dft", "known_error": "In our tests without moments, this calculation in HSE06 missed 25 measured lines of B to Ti by 0.45 eV on average, mostly on the low side."}, "notes": ["The hole leaves the supercell charged. The DFT code adds 0.30 eV for its periodic images, with the electrons' permittivity of 6.0 to 6.3 that it gives in r²SCAN.", "Counted from the valence band's top, an energy tells as much of that top as of the atom's charge, and a spectrum that is counted from the Fermi level would lie higher.", "The energies are the calculation's own, with no measured line to set their scale. In the supercell, the DFT code's search for a lower state of the electrons was off. Satellites, vibrations and surfaces are left out.", "The remaining notes are on the crystal's structure and ground state.", "r²SCAN puts Cu's and Ag's filled d levels too high, so such a compound's gap is typically 0.6 to 1.1 eV too narrow, and can close."], "values": {"binding_energy_from_the_valence_band_top_eV": 160.75, "counted_from": "the valence band's top"}, "structure": {"cell": {"a": 5.756, "c": 10.391}, "sites": [["Ag", "4a", 0, 0, 0], ["Ga", "4b", 0, 0, 0.5], ["S", "8d", 0.2893, 0.25, 0.125]], "relaxed_in": "r²SCAN", "starting_structure": "a measured one from the Crystallography Open Database"}, "ground_state": {"method": "r²SCAN", "program": "dft", "energy_above_hull_meV_per_atom": 0, "magnetic_order": "none"}, "notes_on_the_results": {"notes": ["The same calculation in plain r²SCAN gives 163.26 eV. Part of that difference is the core's own, and alike in all of the element's crystals."]}, "run_times": {"this_property": ["HSE06 single point (8 atoms, 72 k-points): 21 s on 16 vCPUs (AMD EPYC).", "r²SCAN DFPT permittivity and Born charges with their ground state (8 atoms, 5×5×5 k-mesh, further k-points of its own for the field's response): 25 s on 16 vCPUs (AMD EPYC).", "pydefect, image-charge correction: 2 s on 4 vCPUs (AMD EPYC).", "HSE06 ΔSCF core-level binding energy from a ground state and a spin-polarised core-hole run (64 atoms, 9 k-points): 33 min on 32 vCPUs (Intel Xeon).", "r²SCAN single point (8 atoms, 72 k-points): 4 s on 4 vCPUs (AMD EPYC).", "r²SCAN ΔSCF core-level binding energy from a ground state and a spin-polarised core-hole run (64 atoms, 9 k-points): 2.8 min on 16 vCPUs (AMD EPYC).", "Together these used 19 vCPU-hours."]}}